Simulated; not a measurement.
{"formula": "Ba2AgSn7", "space_group": "P-4m2", "property": "relaxed structure and formation energy", "method": {"name": "r²SCAN", "program": "dft", "known_error": "On alloys and other crystals with few anions or none in our tests, it missed measured formation enthalpies by 0.05 eV per atom and volumes by 1.5% on average. Its competing phases and elements may have used any of our builds. Put on one zero, their energies agreed within 0.13 meV per atom in nine of ten, but about one magnetic run in fifty ended in another state."}, "notes": ["The values with spin–orbit coupling rest on a further run, with no atom moved. All the others leave it out.", "The hull is built from a list of measured and predicted phases of these elements, in the same method. Most of those were relaxed by a learned potential and then loosely by DFT, which in a few left the potential's cell as it was.", "In our tests the cohesive energies of 22 transition metals missed by 0.4 eV per atom on average, and a compound carries its elements' errors in proportion.", "The states at the Fermi level are averaged over about 0.1 eV.", "A label such as Sn1 counts that element's sites, in the structure's order.", "The formation energy is relative to bcc Ba, fcc Ag and grey Sn.", "Our list of phases has no other structure of this formula, so none was compared.", "r²SCAN puts grey tin, the reference for Sn, about 0.1 eV per atom too far below white tin, the metal (against the real difference in Mehl et al., arXiv:2010.07168). So a metal's formation energy can be about 0.1 eV too high for each Sn atom, as our fit to measured intermetallics also finds, with a wide scatter. That changes its energy above the hull only where elemental Sn is a competing phase."], "caution": "Some of these results are doubtful; see the notes after them.", "structure": {"cell": {"a": 5.43, "c": 10.64}, "sites": [["Ba", "2g", 0, 0.5, 0.2407], ["Ag", "1a", 0, 0, 0], ["Sn", "1b", 0.5, 0.5, 0], ["Sn", "1c", 0.5, 0.5, 0.5], ["Sn", "1d", 0, 0, 0.5], ["Sn", "2g", 0, 0.5, 0.6142], ["Sn", "2g", 0, 0.5, 0.8849]], "relaxed_in": "r²SCAN", "before_relaxation": {"source": "a calculated one from the Alexandria database", "space_group": "P-4m2", "cell": {"a": 5.041, "c": 12.781}, "sites": [["Ba", "2g", 0, 0.5, 0.2391], ["Ag", "1a", 0, 0, 0], ["Sn", "1b", 0.5, 0.5, 0], ["Sn", "1c", 0.5, 0.5, 0.5], ["Sn", "1d", 0, 0, 0.5], ["Sn", "2g", 0, 0.5, 0.6394], ["Sn", "2g", 0, 0.5, 0.8747]]}}, "values": {"formation_energy_eV_per_atom": -0.329, "energy_above_hull_meV_per_atom": 101, "cohesive_energy_eV_per_atom": 3.31, "band_gap_eV": 0.0, "states_at_fermi_level_per_eV_per_atom": 0.37, "unenhanced_sommerfeld_coefficient_mJ_per_K2_per_mol_of_atoms": 0.88, "density_g_per_cm3": 6.42, "volume_Å3_per_atom": 31.37, "magnetic_order": "none", "formation_energy_with_spin_orbit_eV_per_atom": -0.33, "band_gap_with_spin_orbit_eV": 0.0, "states_at_fermi_level_with_spin_orbit_per_eV_per_atom": 0.35, "dimensions_of_bonding": 3, "is_polar": false, "nearest_neighbours_Å": {"Sn–Sn": 2.88, "Ag–Sn": 2.98, "Ba–Ag": 3.73}, "neighbours": {"Ba": "2 Ag at 3.73 Å and 16 Sn at 3.73 to 4.14 Å", "Ag": "4 Sn at 2.98 Å and 4 Ba at 3.73 Å", "Sn1, Sn2 and Sn3": "4 Sn at 2.97 to 2.98 Å and 4 Ba at 3.73 to 3.87 Å [more Sn from 3.84 Å]", "Sn4": "5 Sn (1 at 2.88 and 4 at 2.97 Å) and 5 Ba (1 at 3.97 and 4 at 4.14 Å)", "Sn5": "3 Sn (1 at 2.88 and 2 at 2.98 Å), 2 Ag at 2.98 Å and 5 Ba (1 at 3.79 and 4 at 4.07 Å)"}, "lowest_mixture_of_other_formulas": [{"formula": "BaAgSn3", "space_group": "I4mm", "share_of_atoms": 0.5, "formation_energy_eV_per_atom": -0.442, "structure_is_by_analogy": true}, {"formula": "BaSn2", "space_group": "P-3m1", "share_of_atoms": 0.3, "formation_energy_eV_per_atom": -0.696, "structure_is_from": "the Materials Project"}, {"formula": "Sn", "share_of_atoms": 0.2}], "energy_above_that_mixture_meV_per_atom": 101}, "notes_on_the_results": {"notes": ["DFT reaches this structure both by itself and after a learned potential has taken the relaxation's first steps. No distortion of lower symmetry was looked for, except any that an order of spins or orbitals brings, so the crystal may be unstable against one.", "The crystal's relaxation moved far from the starting structure.", "No moments survive from a start with parallel spins."]}, "run_times": {"relaxation_and_ground_state": ["The learned potential PET-MAD, first guess at the structure, which DFT may not use (10 atoms): 21 s on 4 vCPUs (AMD EPYC).", "r²SCAN single point, 5 runs (10 atoms): from 15 s (100 k-points, light settings) to 41 s (294 k-points) on 4 vCPUs (Intel Xeon), summing to 2.1 min.", "r²SCAN relaxation, 3 runs (10 atoms, 128 k-points): from 6 s (2 steps) to 38 s (16 steps) on 16 vCPUs, summing to 55 s.", "r²SCAN relaxation (10 atoms, 64 k-points, 4 steps): 30 s on 4 vCPUs (Intel Xeon).", "r²SCAN single point with band energies (10 atoms, 150 k-points, bands at 91 k-points): 18 s on 16 vCPUs (Intel Xeon).", "r²SCAN single point with density of states (10 atoms, 64 k-points, 512-point k-mesh for the density of states): 48 s on 4 vCPUs (Intel Xeon).", "r²SCAN+SOC single point with density of states (10 atoms, 64 k-points, 512-point k-mesh for the density of states): 21 s on 16 vCPUs (AMD EPYC).", "Together these used 40 vCPU-minutes."]}}